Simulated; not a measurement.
{"formula": "MgPt5P", "space_group": "P4/mmm", "property": "electron–phonon coupling and superconductivity", "method": {"name": "Harmonic phonons and their coupling to the electrons by linear response in r²SCAN, without spin–orbit coupling, and then the isotropic Eliashberg equations, with an assumed μ* of 0.13, the conventional value (arXiv:cond-mat/9604124), which we take at the phonons' root mean square energy", "program": "dft", "known_error": "In our tests on 39 superconductors it gave 0.3 to 5.5 times the measured transition temperature, and typically 1.3 times, on 20 its λ was typically 1.5 times the value inferred from experiment, and a few metals that hardly superconduct, or don't, got transitions of up to 12 K."}, "notes": ["The mesh of phonons stands for a supercell 12 Å wide. The electrons' smearing of 0.4 eV, with which the phonons were calculated, can hide a weak charge-density wave. For the sums over the Fermi surface, the phonons and their coupling were interpolated onto a much denser mesh.", "Spin–orbit coupling is left out, which may matter with Pt.", "A transition temperature of zero means that none was found down to 0.1 K."], "caution": "Some of these results are doubtful; see the notes after them.", "structure": {"cell": {"a": 3.909, "c": 6.96}, "sites": [["Mg", "1a", 0, 0, 0], ["Pt", "1c", 0.5, 0.5, 0], ["Pt", "4i", 0, 0.5, 0.2921], ["P", "1d", 0.5, 0.5, 0.5]], "relaxed_in": "r²SCAN", "starting_structure": "a calculated one from the Materials Project"}, "values": {"electron_phonon_coupling_lambda": 0.26, "lambda_by_the_element_that_moves": {"Mg": 0.01, "Pt": 0.22, "P": 0.03}, "three_lowest_branches_share_of_lambda_percent": 28, "most_strongly_coupled_share_of_the_zone_that_gives_half_of_lambda_percent": 41, "superconducting_temperature_K": 0.0, "superconducting_temperature_at_other_mu_star_K": {"0.10": 0, "0.16": 0}, "superconducting_temperature_anisotropic_K": 0.0, "sommerfeld_coefficient_with_phonon_enhancement_mJ_per_K2_per_mol_of_formula_units": 8.4, "states_of_both_spins_at_fermi_level_per_eV_per_atom": 0.4, "plasma_energy_eV": 4.5, "root_mean_square_fermi_speed_1e6_m_per_s": 0.53, "coupling_weighted_logarithmic_mean_phonon_energy_meV": 13, "coupling_weighted_root_mean_square_phonon_energy_meV": 18, "lambda_times_mean_square_phonon_energy_meV2": 79, "phonon_energy_below_which_half_of_lambda_lies_meV": 12, "highest_phonon_energy_meV": 41}, "ground_state": {"method": "r²SCAN", "program": "dft", "energy_above_hull_meV_per_atom": 0, "magnetic_order": "none"}, "notes_on_the_results": {"notes": ["With an eighth of the points on the mesh for the Fermi surface, λ comes out within 1%. The full mesh's density of states is within 3% of the converged one. The phonons' own mesh wasn't refined. At q = (0.5, 0, 0), q = (0.5, 0, 0.5), q = (0.5, 0.5, 0) and q = (0.5, 0.5, 0.5) in the reciprocal axes of the cell that is given, where a distortion would double the primitive cell, the phonons are merely interpolated, so an instability there could be missed."]}, "run_times": {"this_property": ["r²SCAN single point, 2 runs (7 atoms): 5 s (96 k-points) and 15 s (810 k-points) on 4 vCPUs (AMD EPYC).", "r²SCAN relaxation (7 atoms, 384 k-points, 3 steps): 12 s on 4 vCPUs (AMD EPYC).", "r²SCAN DFPT electron–phonon coupling with its ground state, Boltzmann resistivity and Eliashberg equations (7 atoms, 486 k-points, 18-point q-mesh, 9,216-point fine k- and q-mesh): 8.7 min on 60 vCPUs (Intel Xeon).", "Together these used 8.8 vCPU-hours."]}}